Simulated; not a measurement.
{"formula": "Ca2Ta2O7", "space_group": "C2/m", "property": "point defect", "of": {"defect": "Ta vacancy"}, "method": {"name": "r²SCAN supercell at one k-point, searched from several starting structures in PBEsol, corrected for its size, and set against HSE06's band edges", "program": "VASP 6.6.1, with our DFT code for the band edges and the permittivity, and pydefect 0.10.1 for the correction"}, "notes": ["Charges from +3 to −5 were calculated, in a supercell of 66 atoms whose images lie 9.7 Å apart. There, at one mean-value k-point, away from Γ, VASP relaxed 78 defect structures with PBEsol, and then, with r²SCAN, the best at each charge that the defect held. A relaxation stops, often at its first step in the second functional, once it is predicted to gain under 4 meV more in the first or 8 meV in the second, and that gain is counted. One that runs out of steps may have up to 50 meV left. The size correction (after Kumagai and Oba) uses a static permittivity of 6.7 to 14.2 by axis.", "The band edges are HSE06's, by our DFT code, 6.2 eV apart. Aligned by the mean electrostatic potential, HSE06's valence-band top lies 0.72 eV below r²SCAN's, and its conduction-band bottom 0.41 eV above r²SCAN's, whose gap is 5.12 eV with the supercell's settings. These values leave out spin–orbit coupling, which narrows the ground state's gap by 0.05 eV. Unless it is said below, a deep level stays put while those edges move, so its depth changes by that edge's shift.", "Each charge's spin was chosen at a k-point that splits degenerate levels, and in PBEsol unless another came close there, so a higher one may be the true one. Only the nearest neighbours are listed, so longer bonds may be left out.", "The remaining notes are on the crystal's structure and ground state.", "In a wide-gap oxide of Ti, V, Nb, Ta, Mo or W, the gap in r²SCAN is typically 0 to 15% below the measured edge of absorption, by our tests."], "caution": "Some of these results are doubtful; see the notes after them.", "values": {"stable_charges": null, "transition_levels": null, "formation_energy_with_fermi_level_at_valence_band_top_eV": null, "formation_energy_with_fermi_level_in_mid_gap_eV": null}, "structure": {"cell": {"a": 6.709, "b": 9.698, "c": 5.514, "beta": 100.68}, "sites": [["Ca", "4g", 0, 0.3122, 0], ["Ta", "4i", 0.255, 0, 0.3906], ["O", "2c", 0, 0, 0.5], ["O", "4i", 0.4345, 0, 0.707], ["O", "8j", 0.2265, 0.1588, 0.2055]], "relaxed_in": "r²SCAN", "starting_structure": "a calculated one from the Alexandria database"}, "ground_state": {"method": "r²SCAN", "program": "our DFT code", "energy_above_hull_meV_per_atom": 58, "magnetic_order": "none"}, "notes_on_the_results": {"notes": ["The defect's levels aren't settled, since at a charge of −3 a run didn't finish or didn't settle.", "The study goes on without counting those runs of the defect, so none of the numbers below is settled. As the Fermi level rises through the gap, the defect's charge goes from +2 to 0, then −1, then −2, then −3, then −4, then −5. (+2/0) lies 1.86 eV above the valence-band top and 4.39 eV below the conduction-band bottom. It takes more than one electron at once (negative U), and there the charge +1 lies 0.12 eV higher. (0/−1) lies 2.24 eV above the valence-band top and 4.01 eV below the conduction-band bottom. (−1/−2) lies 2.63 eV above the valence-band top and 3.62 eV below the conduction-band bottom. (−2/−3) lies 4.28 eV above the valence-band top and 1.97 eV below the conduction-band bottom. (−3/−4) lies 4.41 eV above the valence-band top and 1.84 eV below the conduction-band bottom. (−4/−5) lies 5.12 eV above the valence-band top and 1.13 eV below the conduction-band bottom.", "At a charge of −5, one O atom nearby moves 1.7 Å away from the site, and then has 1 Ta at 1.99 Å and 2 Ca at 2.24 to 2.35 Å, while one other O atom moves 1.1 Å. At a charge of −4, with one unpaired electron and 90% of the atoms' spin on two O, one O atom nearby moves 1.8 Å away from the site, and then has 1 Ta at 2.17 Å, 2 Ca at 2.31 to 2.51 Å and 2 O at 2.41 to 2.62 Å, while one other O atom moves 1.8 Å away from the site. At a charge of −3, one O atom nearby moves 1.4 Å, and then has 1 O at 1.49 Å, while 2 other O atoms move 0.8 to 0.9 Å. At a charge of −2, with one unpaired electron and 98% of the atoms' spin on two O, one O atom nearby moves 1.4 Å, and then has 1 O at 1.35 Å, while 2 other O atoms move 0.9 Å. At a charge of −1, with two unpaired electrons and 85% of the atoms' spin on two O, one O atom nearby moves 1.4 Å, and then has 1 O at 1.24 Å, while one other O atom moves 0.7 Å.", "Formation energy, not settled: 4.94 eV with the Fermi level in mid-gap (2.60 eV at the valence-band top and −6.24 eV at the conduction-band bottom), under the conditions of growth that favour the defect most, with a chemical potential, counted from the element at 0 K, of −8.61 eV for Ta, in equilibrium with O₂ gas at 1000 K and 1 bar, solid Ca₅Ta₄O₁₅ (structure by analogy) and solid CaTa₂O₆ from the Materials Project. Under the conditions that favour it least, it costs 8.61 eV more. Where the energy is below zero, the defect would form until it had moved the Fermi level. These energies put the crystal 49 meV per atom above its competing phases of other formulas, so it is taken as level with them, which narrows the chemical potentials' range or fixes them.", "At a charge of −1 the defect can capture an electron from the conduction-band bottom, which frees 3.62 eV. Its luminescence isn't settled, since its levels aren't, so these numbers are only for information. The atoms then move, by 8.6 amu^½ Å in mass-weighted distance, and give 2.07 eV to phonons, so the emission peaks at 1.55 eV. Of that relaxation, 0.48 eV is the correction for the cell's size, mostly for the ions' polarisation beyond it. The motion and its forces are only those within the cell. By the forces that set off that motion, the phonons' mean energy is 85 meV, and so the Huang–Rhys factor is 24. That makes the band 0.99 eV wide at half its height in the cold, and 1.03 eV at 300 K. The two states' parabolas cross 0.29 eV up, which is the classical barrier to capture without light. Any error in HSE06's gap passes into these energies.", "At a charge of −3 at least one starting structure didn't settle, or rearranged the whole cell, and is left out. At a charge of −3 or above, the vacancy's holes can bond the anions around it in many ways. So further starting structures brought those anions together, or moved one towards the empty site. The most promising new structures, if any, were also relaxed in r²SCAN, and count where it finds them clearly lower. A still lower one isn't ruled out. At a charge of −5 the correction for the cell's size is 5.5 eV. It takes the charge as a point, and hasn't been tested here at so high a charge, so what rests on that state is less sure than usual.", "The remaining notes are on the crystal's structure and ground state.", "The crystal lies 58 meV per atom above another structure of this formula, one built by analogy with a form of Ca₂Nb₂O₇, in space group P2_1.", "Another structure of this formula, a measured one (COD 1001177) in space group Fd-3m, lies 42 meV per atom below the crystal."], "on_the_method": {"known_error": "This sort of defect wasn't checked systematically, but donors' levels deeper than 0.1 eV were 0.4 eV from measured ones on average, and anion vacancies' 0.6 eV; formation energies were 0.5 eV off for Schottky and Frenkel pairs, nearly all in halides, and a like calculation of neutral oxygen vacancies was 0.8 eV off."}}, "run_times": {"this_property": ["Our DFT code, r²SCAN single point (11 atoms, 60 k-points): 6 s on 4 vCPUs (AMD EPYC).", "Our DFT code, HSE06 single point with band energies (11 atoms, 30 k-points, bands at 7 k-points): 57 s on 16 vCPUs (AMD EPYC).", "Our DFT code, r²SCAN single point with band energies (11 atoms, 135 k-points, bands at 4 k-points): 7 s on 4 vCPUs (AMD EPYC).", "Our DFT code, r²SCAN DFPT Γ-point phonons, permittivity and Born charges with their ground state (11 atoms, 60 k-points, further k-points of its own for the field's response): 20 s on 16 vCPUs (AMD EPYC).", "pydefect, finite-size charge corrections, 88 runs: 2 to 4 s each on 4 vCPUs, summing to 3.9 min.", "Its runs, timed or not, include those on the perfect crystal, and any on an element, but not those behind its hull of competing phases."]}}